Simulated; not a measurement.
{"formula": "Pd8Cu2Se", "space_group": "Immm", "property": "Bader charges", "method": {"name": "r²SCAN, with Bader's analysis of the density", "program": "our DFT code", "known_error": "In our tests on over 100 crystals, our DFT code's and VASP's mean charges of an element differed by 0.01 e in the median, and by about 0.3 e at most, in perchlorates, where our DFT code's match a calculation with all the electrons."}, "notes": ["Sites are numbered by element in the order of the structure's list, and are given only where an element's atoms differ by 0.05 e or more.", "A Bader charge is not an oxidation state: in a salt it's usually smaller, and in an alloy it also counts how the atoms share the space.", "Our own script averages the atoms' charges, and gives any maximum of the density on a bond between two like atoms of a non-metal or metalloid to those atoms.", "Electrons between the atoms, as in an electride, count as an atom's unless the density has a maximum there."], "structure": {"cell": {"a": 4.448, "b": 5.598, "c": 13.264}, "sites": [["Pd", "4g", 0, 0.2588, 0], ["Pd", "4i", 0, 0, 0.1836], ["Pd", "8l", 0, 0.24, 0.3555], ["Cu", "4j", 0.5, 0, 0.3177], ["Se", "2b", 0, 0.5, 0.5]], "relaxed_in": "r²SCAN", "starting_structure": "a calculated one from the Alexandria database"}, "values": {"mean_charges_e": {"Pd": -0.07, "Cu": 0.27, "Se": 0.01}, "charges_of_unlike_sites_e": {"Pd1": -0.02, "Pd2": -0.11, "Pd3": -0.07}, "mean_basin_volumes_Å3": {"Pd": 15.9, "Cu": 11.5, "Se": 14.6}}, "ground_state": {"method": "r²SCAN", "program": "our DFT code", "energy_above_hull_meV_per_atom": 59, "magnetic_order": "none"}, "notes_on_the_results": {"notes": ["The remaining notes are on the crystal's structure and ground state.", "The crystal's relaxation began in space group C2/m with 11 atoms in the primitive cell, and ended within 0.03 Å of the higher symmetry of space group Immm."]}, "run_times": {"this_property": ["Our DFT code, r²SCAN single point with Bader charges (11 atoms, 540 k-points): 16 s on 16 vCPUs (AMD EPYC)."]}}